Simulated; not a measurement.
{"formula": "K2Mg3GeAs4", "space_group": "C222", "property": "orbital make-up of the electronic states", "method": {"name": "r²SCAN+rVV10, with Löwdin's projections of the states", "program": "our DFT code", "known_error": "In our tests on 61 crystals, our DFT code and VASP agreed within 0.05 eV on a centre and 1 point on a share nine times in ten, but another choice of orbitals often changes a share by 10 to 60% of itself, and typically moves a centre by 0.1 eV, or by 0.3 for an early metal's d and 0.7 for a metal's p."}, "notes": ["Our DFT code projects the states on free atoms' orbitals, made orthogonal by Löwdin's method, and our own script averages over energy, so counts and shares are approximate.", "A shell's centre is the mean energy of the middle 80% of its filled states, over all its element's atoms, and its marks are the means around their 10% and 90% points. Its count includes its share of the bonds, so a formally empty shell has one too.", "Energies are from the valence-band top, and states are counted down to −17 eV. A shell may have gaps between its marks, so its centre is a mean and needn't be a level. Weight in a distant band can pull a mark far out, and the centre too.", "The shares of the highest filled and the lowest empty state are means over any states that are degenerate with them. Those within 0.3 eV can differ, since a flatter band nearby can outweigh that state.", "The rest of the states lies in shells that aren't named, such as most elements' outer s, or in no orbital, as between the atoms. Most metals' empty p shells aren't projected on, so their neighbours' counts and shares take in part of that weight."], "caution": "The crystal's structure or ground state is in some doubt; see the notes after the results.", "structure": {"cell": {"a": 6.053, "b": 14.093, "c": 6.058}, "sites": [["K", "4k", 0.25, 0.25, 0.2609], ["Mg", "2a", 0, 0, 0], ["Mg", "2b", 0, 0.5, 0], ["Mg", "2c", 0.5, 0, 0.5], ["Ge", "2d", 0, 0, 0.5], ["As", "8l", 0.2332, 0.1077, 0.7337]], "relaxed_in": "r²SCAN+rVV10", "starting_structure": "a calculated one, made by putting other elements into a structure from the Materials Project or the Crystallography Open Database and relaxing it with the learned potential PET-OMat"}, "values": {"filled_shells": {"K 3p": {"electrons_per_atom": 6.0, "centre_eV": -14.37, "lower_mark_eV": -14.4, "upper_mark_eV": -14.3}, "Ge 4s": {"electrons_per_atom": 1.3, "centre_eV": -9.19, "lower_mark_eV": -12.1, "upper_mark_eV": -6.9}, "Ge 4p": {"electrons_per_atom": 2.6, "centre_eV": null, "lower_mark_eV": null, "upper_mark_eV": -2.1}, "As 4s": {"electrons_per_atom": 1.8, "centre_eV": -9.98, "lower_mark_eV": -11.6, "upper_mark_eV": -5.3}, "As 4p": {"electrons_per_atom": 4.4, "centre_eV": -1.91, "lower_mark_eV": -4.2, "upper_mark_eV": -0.5}}, "shares_within_0.3_eV_of_the_valence_band_top_percent": {"As 4p": 94, "As 4s": 1, "Ge 4p": 1, "the rest": 4}, "shares_within_0.3_eV_of_the_conduction_band_bottom_percent": {"As 4p": 45, "Ge 4s": 25, "As 4s": 3, "Ge 4p": 1, "the rest": 26}, "shares_of_the_highest_filled_state_percent": {"As 4p": 96, "As 4s": 1, "Ge 4p": 1, "the rest": 2}, "shares_of_the_lowest_empty_state_percent": {"As 4p": 44, "Ge 4s": 26, "As 4s": 2, "Ge 4p": 1, "the rest": 27}}, "ground_state": {"method": "r²SCAN+rVV10", "program": "our DFT code", "energy_above_hull_meV_per_atom": 37, "magnetic_order": "none"}, "notes_on_the_results": {"notes": ["Part of Ge 4p lies far down, among the s bands, which pull its lower mark down to −10.3 eV, and can pull its centre too, which comes out at −4.77 eV, so neither is given as a value.", "The highest energy at which K 3p holds most of the states is −14.27 eV, and the next band begins 2.00 eV above that.", "The remaining notes are on the crystal's structure and ground state.", "The crystal lies 37 meV per atom above another structure of this formula, one from our own calculations in space group P-1.", "At its size, the gap in r²SCAN+rVV10 is typically 20 to 40% too narrow, by our tests, and can be under half the real one."]}, "run_times": {"this_property": ["Our DFT code, r²SCAN+rVV10 single point with density of states (10 atoms, 180 k-points, 900-point k-mesh for the density of states): 41 s on 16 vCPUs (Intel Xeon)."]}}